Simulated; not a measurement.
{"material": "amorphous Al₀.₆Mg₀.₄O₁.₃ on monolayer WS₂", "family": "amorphous insulators on monolayer channels", "design": {"channel": "WS2", "host": "Al", "guest": "Mg", "share": 0.4, "nitrogen": 0}, "what": "one periodic stack of amorphous Al₀.₆Mg₀.₄O₁.₃ and monolayer WS₂, with two interfaces", "formula": "Al36Mg24W12H8O82S24", "method": "A stack is periodic, with one perfect trigonal prismatic sheet of 12 formula units between the two faces of a film of the insulator. The film was melted and quenched alone by the learned potential PET-MAD, with every mass set to 25 u, and four hydrogens on each face, which extra anions balance (two H₂O in an oxide). Restraints kept it within 21 Å, the anions apart, and each hydrogen on an anion near its face. That potential, with D3's dispersion, laid the sheet on the film and set the stack's height. Then r²SCAN+rVV10 relaxed its atoms for up to about eight steps at Γ, and r²SCAN at one other k-point lined up the sheet and the film's middle by the potentials at their atoms. The insulator's edges are medians over 6 cells of the glass alone, which PET-MAD quenched and r²SCAN relaxed. They are from PBE0 with 1/ε∞ of exact exchange, in one snapshot of PET-MAD's zero-point and 300 K vibrations. The sheet is cut from the 2H crystal, as r²SCAN+rVV10 relaxes that. Its edges are the free sheet's in HSE06, each moved as spin–orbit coupling moves r²SCAN's. The code is our DFT code, but for the crystal, the spin–orbit shifts and the glass's ε∞, which are VASP's.", "check_against_measurements": {"summary": "This method failed its check, against 20 barriers for holes by photoemission on MoS₂ and WS₂ of one or more layers. A change of insulator was 1.31 eV off (root mean square), where 0.5 was allowed and predicting no change gives 1.28. The values were 1.0 eV off, and the worst, one each of TiO₂ and ZnO, 2.5 eV. Three changes of channel on silica were 0.95 eV off, against 0.57. Six conduction edges by internal photoemission were from 0.4 eV too low to 1.4 eV too high. These figures are from before hydrogen was tethered to the anions in the melt. The channel's gap, which the barrier for electrons subtracts, is unchecked, as are the density, the permittivity and the bonds.", "properties": {}}, "caveats": ["The barriers rest on the dipoles of the film's faces, which the potential and the assumed amount of hydrogen set, and the standard errors leave that out. The potential feels no long-range field, and nothing keeps a film unpolarised. So a stack's barriers are for the film's middle, between faces whose own can differ by 2 eV. An insulator that is grown on a sheet may meet it quite differently, and its screening of the sheet's gap isn't included.", "A stack has a gap if r²SCAN gives it over 0.3 eV at its one k-point. The others are averaged in, and the mean is unsound if they are the majority.", "By our own rule, a cell is partly crystallised if its cations' strongest Bragg peak is over half a perfect crystal's. Glassy ones have 0.15 to 0.4 of it, and some lie between.", "The hybrid's gaps of these glasses can miss those of real films by about 2 eV either way. Silica's is 9.9 eV against a measured 8.9 (Afanas'ev and Stesmans, 2000).", "The quick quench leaves defects in some films, such as molecules of water, or silicon with under four anions."], "against_photoemission": "This very pair wasn't compared. In the check's Al₂O₃ on monolayer WS₂, the barrier for holes is 0.32 eV above one group's measured value. This design may miss by another amount.", "this_stack": {"electron_barrier_ev": 2.057, "hole_barrier_ev": 2.706, "r2scan_gap_at_one_k_point_ev": 2.286}, "mean_of_all_stacks": {"electron_barrier_ev": 2.429, "hole_barrier_ev": 2.337, "percent_with_a_gap": 100.0}, "partly_crystallised": false, "strongest_bragg_peak_of_the_cations": 0.183, "closest_pair_across_without_hydrogen": {"atoms": "S–O", "angstrom": 2.99}, "hydrogens_on_no_anion": 0, "oxygens_with_two_or_more_hydrogens": 0, "quench_ps": 14.4, "structure_from_learned_potential": {"lattice_angstrom": [[10.97, 0.0, 0.0], [-5.485, 9.5, 0.0], [0.0, 0.0, 25.626]], "sites_fractional": [["W", 0.1815, 0.6834, 0.0606], ["S", 0.8495, 0.3505, 0.9999], ["S", 0.8499, 0.3511, 0.122], ["W", 0.3491, 0.0172, 0.0612], ["S", 0.0146, 0.6839, 0.0003], ["S", 0.0159, 0.6842, 0.1218], ["W", 0.1826, 0.1842, 0.0611], ["S", 0.85, 0.8517, 0.9997], ["S", 0.8488, 0.8508, 0.1216], ["W", 0.3492, 0.5176, 0.0603], ["S", 0.0165, 0.1841, 0.0001], ["S", 0.0154, 0.1843, 0.1219], ["W", 0.5165, 0.8508, 0.0603], ["S", 0.1818, 0.5171, 0.9996], ["S", 0.1826, 0.5175, 0.1214], ["W", 0.5168, 0.3522, 0.0607], ["S", 0.1834, 0.0181, 0.0005], ["S", 0.182, 0.0172, 0.1219], ["W", 0.6824, 0.6837, 0.0604], ["S", 0.3489, 0.3503, 0.9998], ["S", 0.3498, 0.3517, 0.1213], ["W", 0.8492, 0.0174, 0.0607], ["S", 0.5158, 0.6838, 0.9993], ["S", 0.5156, 0.6838, 0.1213], ["W", 0.6841, 0.1839, 0.0611], ["S", 0.3483, 0.8509, 0.9997], ["S", 0.349, 0.8492, 0.1212], ["W", 0.8483, 0.5169, 0.061], ["S", 0.5174, 0.1843, 0.0013], ["S", 0.5172, 0.1854, 0.1214], ["W", 0.0155, 0.8506, 0.061], ["S", 0.6827, 0.5172, 0.9994], ["S", 0.6825, 0.5183, 0.1218], ["W", 0.0158, 0.3506, 0.0607], ["S", 0.6837, 0.0181, 0.9996], ["S", 0.6824, 0.0166, 0.1217], ["Al", 0.948, 0.328, 0.6486], ["O", 0.5238, 0.6482, 0.2865], ["O", 0.6216, 0.0067, 0.4172], ["O", 0.3211, 0.025, 0.3243], ["O", 0.2411, 0.8207, 0.4128], ["Al", 0.5875, 0.7411, 0.722], ["O", 0.087, 0.1269, 0.7396], ["O", 0.739, 0.5885, 0.6389], ["Al", 0.037, 0.2545, 0.7354], ["O", 0.2165, 0.639, 0.7915], ["Al", 0.1489, 0.9647, 0.6408], ["Mg", 0.126, 0.2821, 0.2903], ["O", 0.9583, 0.2586, 0.7962], ["O", 0.2701, 0.7012, 0.6852], ["Al", 0.2678, 0.9537, 0.4592], ["O", 0.6983, 0.3808, 0.4219], ["O", 0.586, 0.9052, 0.7171], ["Mg", 0.7221, 0.2323, 0.7425], ["O", 0.3682, 0.9125, 0.7609], ["O", 0.4422, 0.0969, 0.439], ["O", 0.4144, 0.117, 0.8877], ["O", 0.48, 0.5878, 0.6921], ["O", 0.6471, 0.4387, 0.8286], ["Mg", 0.5507, 0.2427, 0.8371], ["Al", 0.2761, 0.3207, 0.3985], ["O", 0.5422, 0.7396, 0.3863], ["Mg", 0.4347, 0.9091, 0.6824], ["Mg", 0.0228, 0.0016, 0.5417], ["O", 0.1484, 0.0884, 0.599], ["O", 0.1791, 0.7093, 0.3153], ["O", 0.8678, 0.966, 0.4257], ["O", 0.8223, 0.7057, 0.8727], ["O", 0.278, 0.3969, 0.2393], ["O", 0.6669, 0.1948, 0.5146], ["Al", 0.3443, 0.8916, 0.5779], ["O", 0.7378, 0.9527, 0.8239], ["O", 0.5358, 0.1564, 0.7131], ["O", 0.3499, 0.1699, 0.793], ["Al", 0.0645, 0.2879, 0.8581], ["O", 0.1114, 0.9545, 0.4776], ["O", 0.9522, 0.5546, 0.3774], ["Mg", 0.3156, 0.876, 0.2785], ["Al", 0.2026, 0.7562, 0.7511], ["O", 0.8253, 0.4837, 0.5388], ["O", 0.2918, 0.403, 0.3388], ["Mg", 0.7246, 0.7702, 0.8219], ["Al", 0.1678, 0.4676, 0.4646], ["O", 0.124, 0.7118, 0.886], ["Al", 0.66, 0.3356, 0.5551], ["O", 0.2806, 0.038, 0.6874], ["O", 0.1403, 0.5887, 0.5842], ["Mg", 0.6218, 0.3722, 0.3394], ["Al", 0.3715, 0.0699, 0.7452], ["O", 0.3662, 0.9343, 0.5117], ["O", 0.105, 0.3486, 0.6736], ["Mg", 0.2861, 0.5206, 0.6889], ["Al", 0.9694, 0.8751, 0.4324], ["Mg", 0.7546, 0.9978, 0.6748], ["Al", 0.8104, 0.5607, 0.4085], ["Al", 0.1748, 0.0366, 0.3443], ["O", 0.7413, 0.8175, 0.6832], ["O", 0.9438, 0.5712, 0.8236], ["Mg", 0.5216, 0.5168, 0.6302], ["O", 0.3148, 0.5532, 0.5045], ["O", 0.3684, 0.022, 0.2259], ["O", 0.1794, 0.223, 0.8471], ["Al", 0.4185, 0.4673, 0.2866], ["Mg", 0.4729, 0.0271, 0.3685], ["O", 0.1772, 0.5304, 0.4006], ["Al", 0.7731, 0.4625, 0.6628], ["Al", 0.5457, 0.0313, 0.4792], ["Al", 0.0108, 0.4212, 0.371], ["O", 0.6609, 0.3088, 0.6233], ["O", 0.9128, 0.2949, 0.5833], ["Mg", 0.4812, 0.5252, 0.5097], ["Al", 0.1158, 0.6658, 0.6473], ["Al", 0.8049, 0.1291, 0.8365], ["O", 0.6412, 0.1981, 0.3298], ["O", 0.7466, 0.9589, 0.3157], ["O", 0.4873, 0.3519, 0.2874], ["O", 0.6418, 0.6932, 0.4646], ["Mg", 0.2372, 0.275, 0.6281], ["Al", 0.9809, 0.7995, 0.736], ["O", 0.2326, 0.1473, 0.3975], ["O", 0.9073, 0.1979, 0.8922], ["O", 0.4627, 0.871, 0.3212], ["O", 0.054, 0.7003, 0.7088], ["Mg", 0.7859, 0.1418, 0.3525], ["O", 0.168, 0.4694, 0.866], ["O", 0.9444, 0.4911, 0.6448], ["Al", 0.7852, 0.5262, 0.7867], ["O", 0.3177, 0.4716, 0.6074], ["O", 0.8535, 0.1987, 0.6976], ["Al", 0.8282, 0.7744, 0.6361], ["Mg", 0.3407, 0.1609, 0.2646], ["O", 0.8814, 0.698, 0.4531], ["O", 0.5318, 0.7071, 0.7907], ["Mg", 0.7914, 0.1142, 0.5514], ["Al", 0.6637, 0.8685, 0.4417], ["Al", 0.5762, 0.8029, 0.3188], ["Mg", 0.8191, 0.3381, 0.4665], ["O", 0.8845, 0.82, 0.5711], ["Al", 0.5735, 0.6009, 0.4052], ["O", 0.4143, 0.7745, 0.5832], ["O", 0.4434, 0.4307, 0.4294], ["Al", 0.9738, 0.4673, 0.5576], ["O", 0.015, 0.446, 0.4928], ["O", 0.8965, 0.2577, 0.4151], ["Mg", 0.3203, 0.7083, 0.3682], ["Mg", 0.7793, 0.6573, 0.5263], ["O", 0.2428, 0.3937, 0.7596], ["O", 0.5877, 0.6599, 0.5671], ["O", 0.0378, 0.8646, 0.3691], ["Al", 0.0982, 0.5709, 0.843], ["O", 0.4251, 0.3082, 0.6432], ["Mg", 0.3335, 0.5549, 0.8065], ["O", 0.1435, 0.1136, 0.2905], ["Al", 0.9667, 0.1576, 0.4491], ["O", 0.1778, 0.8314, 0.6102], ["Al", 0.4809, 0.1863, 0.6509], ["O", 0.6592, 0.1456, 0.8123], ["O", 0.4553, 0.0301, 0.618], ["O", 0.1456, 0.3002, 0.4446], ["Al", 0.5937, 0.8237, 0.5669], ["O", 0.9402, 0.1105, 0.5132], ["O", 0.7096, 0.9702, 0.6026], ["O", 0.5474, 0.3845, 0.5242], ["O", 0.7712, 0.4281, 0.7296], ["O", 0.9727, 0.3035, 0.3196], ["O", 0.0654, 0.9222, 0.8849], ["Mg", 0.2362, 0.0863, 0.864], ["O", 0.8176, 0.6996, 0.7676], ["O", 0.101, 0.8421, 0.79], ["Mg", 0.5102, 0.2965, 0.4553], ["O", 0.9876, 0.8702, 0.6732], ["O", 0.689, 0.5723, 0.3664], ["Al", 0.2302, 0.233, 0.7802], ["O", 0.6175, 0.9161, 0.5048], ["Mg", 0.5557, 0.9196, 0.7919], ["Al", 0.0019, 0.7563, 0.8506], ["Al", 0.0976, 0.7369, 0.3672], ["Al", 0.2992, 0.5914, 0.5706], ["H", 0.8274, 0.9509, 0.3066], ["H", 0.3883, 0.0202, 0.1897], ["H", 0.2889, 0.412, 0.2022], ["H", 0.6191, 0.1719, 0.2936], ["H", 0.4405, 0.1097, 0.9228], ["H", 0.9978, 0.9248, 0.9081], ["H", 0.758, 0.6031, 0.8719], ["H", 0.1999, 0.7712, 0.9088]]}, "structure_after_r2scan": {"lattice_angstrom": [[10.97, 0.0, 0.0], [-5.485, 9.5, 0.0], [0.0, 0.0, 25.626]], "sites_fractional": [["W", 0.2113, 0.7146, 0.0592], ["S", 0.8798, 0.3828, 0.9974], ["S", 0.8794, 0.3813, 0.1203], ["W", 0.3794, 0.0494, 0.0593], ["S", 0.0443, 0.7159, 0.999], ["S", 0.0457, 0.7152, 0.1211], ["W", 0.2129, 0.2164, 0.0595], ["S", 0.8794, 0.8825, 0.9985], ["S", 0.8782, 0.8824, 0.1206], ["W", 0.3795, 0.5492, 0.0587], ["S", 0.047, 0.2155, 0.9978], ["S", 0.0456, 0.2159, 0.1205], ["W", 0.5471, 0.8824, 0.0585], ["S", 0.2123, 0.5491, 0.9976], ["S", 0.2126, 0.5483, 0.1202], ["W", 0.5466, 0.3829, 0.0589], ["S", 0.2123, 0.0497, 0.9989], ["S", 0.213, 0.0501, 0.1208], ["W", 0.7123, 0.7151, 0.0591], ["S", 0.3792, 0.3819, 0.9976], ["S", 0.3807, 0.3835, 0.1201], ["W", 0.8793, 0.0495, 0.059], ["S", 0.5465, 0.7153, 0.9973], ["S", 0.5459, 0.7157, 0.12], ["W", 0.7134, 0.2152, 0.0587], ["S", 0.3785, 0.8818, 0.9978], ["S", 0.3799, 0.8807, 0.1194], ["W", 0.8789, 0.5484, 0.0596], ["S", 0.5467, 0.2161, 0.9979], ["S", 0.5475, 0.2165, 0.12], ["W", 0.0458, 0.8826, 0.0599], ["S", 0.7131, 0.5488, 0.9978], ["S", 0.7123, 0.5489, 0.1206], ["W", 0.046, 0.382, 0.0588], ["S", 0.7136, 0.0491, 0.997], ["S", 0.7123, 0.0487, 0.1202], ["Al", 0.9414, 0.327, 0.6498], ["O", 0.5111, 0.643, 0.2851], ["O", 0.6094, 0.9987, 0.4178], ["O", 0.3104, 0.0197, 0.3246], ["O", 0.232, 0.8155, 0.4117], ["Al", 0.5876, 0.7336, 0.7227], ["O", 0.0837, 0.1221, 0.7337], ["O", 0.7315, 0.5801, 0.6398], ["Al", 0.0297, 0.2469, 0.7343], ["O", 0.222, 0.6267, 0.7921], ["Al", 0.1417, 0.9565, 0.6422], ["Mg", 0.1154, 0.2755, 0.2912], ["O", 0.9523, 0.2481, 0.7957], ["O", 0.2717, 0.6902, 0.6825], ["Al", 0.2574, 0.9456, 0.459], ["O", 0.689, 0.3751, 0.4227], ["O", 0.583, 0.8964, 0.7182], ["Mg", 0.7149, 0.2211, 0.7433], ["O", 0.3627, 0.9017, 0.7618], ["O", 0.4312, 0.0914, 0.4399], ["O", 0.3875, 0.0871, 0.8825], ["O", 0.4798, 0.5835, 0.6913], ["O", 0.6469, 0.4269, 0.8326], ["Mg", 0.5364, 0.229, 0.8384], ["Al", 0.265, 0.3133, 0.3993], ["O", 0.5325, 0.7335, 0.3855], ["Mg", 0.4517, 0.9162, 0.6762], ["Mg", 0.014, 0.994, 0.5427], ["O", 0.1388, 0.0789, 0.6005], ["O", 0.1689, 0.7038, 0.3143], ["O", 0.8579, 0.96, 0.4267], ["O", 0.8143, 0.6948, 0.8753], ["O", 0.2664, 0.391, 0.2392], ["O", 0.6568, 0.1892, 0.515], ["Al", 0.3331, 0.8818, 0.5767], ["O", 0.7345, 0.9446, 0.8243], ["O", 0.5323, 0.1357, 0.7094], ["O", 0.3492, 0.1631, 0.7886], ["Al", 0.0595, 0.2728, 0.8568], ["O", 0.1012, 0.9459, 0.478], ["O", 0.9421, 0.5481, 0.3775], ["Mg", 0.3075, 0.8724, 0.2787], ["Al", 0.2262, 0.7354, 0.7444], ["O", 0.8181, 0.4791, 0.5401], ["O", 0.2829, 0.3962, 0.3394], ["Mg", 0.7254, 0.7639, 0.8221], ["Al", 0.1601, 0.4633, 0.4649], ["O", 0.1303, 0.7065, 0.8849], ["Al", 0.6529, 0.3305, 0.5562], ["O", 0.2808, 0.0359, 0.6855], ["O", 0.1308, 0.58, 0.5857], ["Mg", 0.6117, 0.3669, 0.339], ["Al", 0.3697, 0.0583, 0.7432], ["O", 0.3548, 0.9218, 0.5104], ["O", 0.0984, 0.3484, 0.6747], ["Mg", 0.2858, 0.5087, 0.6887], ["Al", 0.9593, 0.8685, 0.4325], ["Mg", 0.7554, 0.9921, 0.6762], ["Al", 0.8004, 0.5549, 0.4088], ["Al", 0.1617, 0.0288, 0.3437], ["O", 0.7426, 0.8137, 0.685], ["O", 0.9462, 0.57, 0.8243], ["Mg", 0.5172, 0.5103, 0.6293], ["O", 0.3054, 0.5471, 0.5057], ["O", 0.3663, 0.0217, 0.2264], ["O", 0.1634, 0.1963, 0.8428], ["Al", 0.4076, 0.462, 0.2868], ["Mg", 0.4612, 0.0194, 0.3693], ["O", 0.1674, 0.5244, 0.4007], ["Al", 0.763, 0.4538, 0.6651], ["Al", 0.5359, 0.0243, 0.4797], ["Al", 0.0001, 0.4142, 0.3719], ["O", 0.6555, 0.3025, 0.6243], ["O", 0.9041, 0.2931, 0.5846], ["Mg", 0.4737, 0.5216, 0.5097], ["Al", 0.1093, 0.6594, 0.6493], ["Al", 0.7989, 0.1206, 0.8369], ["O", 0.6302, 0.192, 0.3305], ["O", 0.7363, 0.9533, 0.3154], ["O", 0.4767, 0.3468, 0.2871], ["O", 0.6292, 0.6873, 0.4645], ["Mg", 0.2311, 0.2654, 0.6292], ["Al", 0.9836, 0.796, 0.7421], ["O", 0.2134, 0.1379, 0.3971], ["O", 0.9034, 0.1872, 0.8922], ["O", 0.4532, 0.8658, 0.321], ["O", 0.0688, 0.7047, 0.7164], ["Mg", 0.7751, 0.1345, 0.3533], ["O", 0.1623, 0.4547, 0.8659], ["O", 0.9388, 0.4907, 0.6501], ["Al", 0.7815, 0.516, 0.7889], ["O", 0.3108, 0.463, 0.608], ["O", 0.8485, 0.193, 0.6977], ["Al", 0.8264, 0.7654, 0.639], ["Mg", 0.3316, 0.1557, 0.2653], ["O", 0.87, 0.6914, 0.4537], ["O", 0.5312, 0.6969, 0.7912], ["Mg", 0.782, 0.1095, 0.5535], ["Al", 0.6536, 0.8624, 0.4423], ["Al", 0.5663, 0.7974, 0.3183], ["Mg", 0.8092, 0.3315, 0.4668], ["O", 0.8787, 0.8136, 0.5737], ["Al", 0.5624, 0.5945, 0.4053], ["O", 0.4061, 0.7676, 0.584], ["O", 0.4333, 0.4232, 0.4297], ["Al", 0.9671, 0.4628, 0.5567], ["O", 0.0063, 0.4412, 0.4923], ["O", 0.8863, 0.2499, 0.4161], ["Mg", 0.31, 0.701, 0.3671], ["Mg", 0.7718, 0.6515, 0.5284], ["O", 0.2436, 0.3846, 0.7592], ["O", 0.5817, 0.6549, 0.5671], ["O", 0.0264, 0.8564, 0.3689], ["Al", 0.0994, 0.5633, 0.8426], ["O", 0.4204, 0.3027, 0.6435], ["Mg", 0.3361, 0.5405, 0.8078], ["O", 0.1342, 0.1074, 0.2893], ["Al", 0.9579, 0.1508, 0.4504], ["O", 0.1705, 0.8226, 0.6117], ["Al", 0.4723, 0.1779, 0.6498], ["O", 0.6509, 0.1344, 0.813], ["O", 0.4476, 0.0273, 0.613], ["O", 0.1361, 0.2951, 0.4457], ["Al", 0.5863, 0.8179, 0.5677], ["O", 0.9303, 0.104, 0.5148], ["O", 0.6957, 0.9645, 0.6051], ["O", 0.5409, 0.3811, 0.5254], ["O", 0.7594, 0.4151, 0.7317], ["O", 0.9627, 0.2966, 0.3206], ["O", 0.065, 0.9012, 0.9007], ["Mg", 0.2037, 0.0392, 0.8518], ["O", 0.8119, 0.6857, 0.7676], ["O", 0.0781, 0.8667, 0.8014], ["Mg", 0.5024, 0.2914, 0.4568], ["O", 0.9853, 0.8536, 0.6763], ["O", 0.6781, 0.5655, 0.3668], ["Al", 0.2246, 0.2202, 0.7767], ["O", 0.6096, 0.9107, 0.5058], ["Mg", 0.552, 0.9106, 0.7928], ["Al", 0.9958, 0.748, 0.8569], ["Al", 0.0874, 0.7299, 0.3666], ["Al", 0.2903, 0.5834, 0.5721], ["H", 0.8176, 0.9478, 0.3047], ["H", 0.3923, 0.0226, 0.1907], ["H", 0.2715, 0.4346, 0.2063], ["H", 0.6077, 0.1646, 0.2943], ["H", 0.3984, 0.0649, 0.9176], ["H", 0.9925, 0.9178, 0.9139], ["H", 0.7499, 0.5919, 0.8731], ["H", 0.2071, 0.7691, 0.9069]]}, "definitions": "The barrier for holes is the channel's valence edge less the insulator's, and that for electrons is the insulator's conduction edge less the channel's. By our own rule, the glass's valence edge passes over one filled level for every 20 anions, which in oxides usually puts it 0.2 to 0.7 eV under the highest, and with nitrogen can put it further. Its conduction edge passes over up to as many empty levels that are spread over fewer than ten atoms.", "run_times": ["r²SCAN and HSE06 on the channel in our DFT code, 2 runs (3 to 12 atoms): 22 to 28 s each on 16 vCPUs (AMD EPYC, Intel Xeon).", "melt, quench and vibrations of the glass with PET-MAD, 6 runs (131 atoms): 1,795 to 3,274 s each on 4 vCPUs (AMD EPYC, Intel Xeon).", "r²SCAN relaxation of the glass in our DFT code, 6 runs (131 atoms): 74 to 202 s each on 16 vCPUs (AMD EPYC, Intel Xeon).", "levels of the glass in our DFT code, once with HSE06 and twice with dielectric-dependent PBE0, 6 runs (131 atoms): 227 to 406 s each on 16 vCPUs (AMD EPYC).", "melt and quench of the film with PET-MAD, 16 runs (150 atoms): 1,201 to 4,047 s each on 4 vCPUs (AMD EPYC, Intel Xeon).", "relaxation of the sheet on the film with PET-MAD and D3, 16 runs (186 atoms): 597 to 1,230 s each on 4 vCPUs (AMD EPYC).", "r²SCAN+rVV10 relaxation of the stack in our DFT code, 16 runs (186 atoms): 49 to 216 s each on 16 vCPUs (AMD EPYC, Intel Xeon)."]}